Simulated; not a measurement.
{"formula": "Ag2BiScS4", "space_group": "P2/m", "property": "phonon spectrum", "method": {"name": "harmonic phonons by finite displacements in r²SCAN", "program": "Our DFT code for the forces and phonopy 4.13 for the interpolation, with our own scripts for the force constants and sums", "known_error": "In our tests of r²SCAN, 11 of 136 crystals with a measured structure had an imaginary mode, and in 7 crystals whose lowest mode was at 20i to 73i cm⁻¹, VASP's lay within 9 cm⁻¹ of it."}, "notes": ["The force constants are from frozen waves at 12 distinct wavevectors, on a superlattice that is at least 13 Å across.", "The LO–TO splitting is from Born charges and ε∞ found by perturbation theory in our DFT code with r²SCAN.", "The optical frequencies at Γ are without the shift of the longitudinal modes.", "The zone's boundary is listed only where a wave doubles the cell.", "The dispersion's lines are in the reciprocal axes of the conventional cell, and run from Γ up to the wave that doubles the primitive cell. A point with * is interpolated, which is least sure for the lowest branches, and can make a real mode imaginary. At ζ = 0 the longitudinal modes have their shift for that direction.", "A negative frequency is an imaginary one.", "Wavevectors q are in the reciprocal axes of the conventional cell.", "The vibrations are calculated without spin–orbit coupling, which can shift them with such heavy atoms.", "The remaining notes are on the crystal's structure and ground state.", "r²SCAN puts Cu's and Ag's filled d levels too high, so such a compound's gap is typically 0.6 to 1.1 eV too narrow, and can close.", "With spin–orbit coupling a gap in r²SCAN is usually too narrow, so it needn't be nearer the real one than the gap without."], "caution": "Some of these results are doubtful; see the notes after them.", "structure": {"cell": {"a": 6.721, "b": 3.889, "c": 6.847, "beta": 110.7}, "sites": [["Ag", "1a", 0, 0, 0], ["Ag", "1f", 0, 0.5, 0.5], ["Bi", "1e", 0.5, 0.5, 0], ["Sc", "1g", 0.5, 0, 0.5], ["S", "2m", 0.2563, 0, 0.7275], ["S", "2n", 0.2668, 0.5, 0.2661]], "relaxed_in": "r²SCAN", "starting_structure": "a calculated one from the Alexandria database"}, "values": {"has_imaginary_modes": true, "most_imaginary_frequency_cm-1": -15, "most_imaginary_at": "q = (1/2, 0, 0)", "highest_frequency_cm-1": 303, "optical_frequencies_at_gamma_cm-1": [24, 33, 42, 54, 67, 70, 75, 92, 124, 154, 156, 172, 174, 178, 209, 219, 221, 246, 254, 267, 275], "highest_longitudinal_frequency_at_gamma_cm-1": 296, "frequencies_at_zone_boundary_cm-1": {"q = (1/2, 0, 0)": [-15, 22, 28, 31, 50, 63, 65, 66, 68, 82, 100, 117, 132, 150, 169, 170, 193, 209, 233, 236, 243, 254, 268, 302], "q = (1/2, 1/2, 1/2)": [26, 29, 37, 37, 55, 64, 66, 73, 87, 103, 147, 152, 166, 167, 174, 181, 216, 217, 218, 226, 249, 252, 271, 274], "q = (1/2, 0, 1/2)": [29, 29, 30, 39, 42, 44, 71, 84, 88, 93, 102, 141, 150, 152, 158, 172, 216, 221, 226, 239, 244, 258, 268, 271], "q = (0, 0, 1/2)": [29, 29, 43, 50, 53, 54, 60, 65, 66, 82, 94, 120, 142, 148, 151, 169, 194, 220, 237, 250, 251, 253, 275, 303], "q = (0, 1/2, 0)": [30, 39, 41, 47, 55, 66, 69, 78, 97, 115, 137, 145, 174, 190, 193, 207, 216, 219, 224, 229, 230, 245, 260, 268], "q = (1/2, 1/2, 0)": [30, 38, 42, 48, 55, 68, 74, 75, 92, 100, 128, 142, 152, 175, 190, 190, 212, 218, 230, 237, 239, 255, 260, 266], "q = (0, 1/2, 1/2)": [32, 41, 44, 60, 60, 62, 70, 78, 85, 95, 139, 142, 145, 174, 189, 198, 199, 206, 234, 243, 246, 247, 264, 270]}, "dispersion_cm-1": {"(ζ, 0, 0)": {"ζ = 0": [0, 0, 0, 28, 33, 45, 54, 70, 74, 75, 103, 124, 154, 156, 172, 175, 179, 209, 219, 221, 249, 267, 275, 294], "ζ = 1/8*": [-7, 5, 25, 31, 33, 46, 54, 70, 73, 76, 102, 123, 152, 157, 171, 173, 177, 210, 220, 224, 247, 265, 275, 296], "ζ = 1/4*": [-10, 6, 32, 34, 46, 49, 58, 67, 69, 79, 101, 120, 148, 152, 169, 170, 183, 211, 225, 231, 243, 261, 274, 299], "ζ = 3/8*": [-9, 10, 31, 33, 50, 62, 64, 64, 67, 82, 101, 118, 137, 150, 169, 169, 190, 210, 231, 235, 241, 257, 270, 301], "ζ = 1/2": [-15, 22, 28, 31, 50, 63, 65, 66, 68, 82, 100, 117, 132, 150, 169, 170, 193, 209, 233, 236, 243, 254, 268, 302]}, "(0, ζ, 0)": {"ζ = 0": [0, 0, 0, 24, 36, 42, 54, 67, 70, 84, 92, 124, 154, 172, 174, 177, 209, 219, 221, 246, 254, 267, 275, 278], "ζ = 1/8*": [10, 20, 33, 38, 43, 50, 55, 64, 73, 85, 104, 121, 160, 167, 171, 191, 198, 223, 227, 242, 247, 264, 271, 280], "ζ = 1/4": [18, 36, 41, 43, 48, 60, 67, 72, 74, 85, 124, 142, 146, 178, 180, 195, 203, 216, 229, 241, 245, 255, 260, 282], "ζ = 3/8*": [26, 39, 41, 46, 58, 65, 70, 73, 86, 107, 131, 153, 166, 176, 192, 200, 211, 212, 221, 240, 241, 245, 259, 277], "ζ = 1/2": [30, 39, 41, 47, 55, 66, 69, 78, 97, 115, 137, 145, 174, 190, 193, 207, 216, 219, 224, 229, 230, 245, 260, 268]}, "(0, 0, ζ)": {"ζ = 0": [0, 0, 0, 27, 33, 43, 57, 67, 70, 75, 95, 152, 154, 156, 172, 179, 208, 219, 221, 233, 247, 267, 275, 296], "ζ = 1/8*": [11, 14, 24, 32, 33, 43, 60, 67, 70, 73, 93, 151, 153, 159, 171, 174, 190, 225, 228, 234, 245, 266, 276, 297], "ζ = 1/4*": [21, 26, 30, 36, 42, 50, 67, 68, 70, 70, 90, 145, 152, 153, 166, 166, 182, 230, 231, 239, 244, 264, 278, 300], "ζ = 3/8*": [28, 29, 38, 43, 47, 55, 65, 66, 66, 82, 88, 129, 147, 148, 153, 168, 190, 224, 235, 244, 248, 259, 277, 302], "ζ = 1/2": [29, 29, 43, 50, 53, 54, 60, 65, 66, 82, 94, 120, 142, 148, 151, 169, 194, 220, 237, 250, 251, 253, 275, 303]}}, "density_of_states": {"bin_width_cm-1": 20, "percent_of_modes": [1, 11, 12, 11, 7, 2, 3, 6, 9, 6, 7, 9, 8, 7, 2, 0], "percent_imaginary": "<0.1"}, "mean_frequency_cm-1": null, "zero_point_energy_meV_per_atom": null, "vibrational_entropy_J_per_K_mol_atoms": null, "isochoric_heat_capacity_J_per_K_mol_atoms": null}, "ground_state": {"method": "r²SCAN", "program": "our DFT code", "energy_above_hull_meV_per_atom": 39, "magnetic_order": "none"}, "notes_on_the_results": {"notes": ["There are imaginary modes at 1 of the 12 wavevectors that were calculated. The lowest calculated mode is 15i cm⁻¹ at q = (1/2, 0, 0). It has 59% of its kinetic energy on S, 22% on Bi and 18% on Sc, and moves the atoms mostly along b. S moves furthest. So the crystal would probably distort at 0 K, unless zero-point motion prevents it. Heat can make such a structure stable, which harmonic phonons can't show.", "The sums over the modes don't count as values, since they need every mode to be real. With every imaginary mode taken as a real one of the same size, the sums over the zone give a mean frequency of 144 cm⁻¹, a zero-point energy of 26.7 meV per atom, and at 298 K an entropy of 40.5 and a heat capacity of 23.7 J/(K·mol of atoms)."]}, "run_times": {"this_property": ["Our DFT code, r²SCAN single point, 25 runs (8 atoms, 128 k-points): 12 to 27 s each on 4 vCPUs (AMD EPYC), summing to 9.5 min.", "Our DFT code, r²SCAN single point, 78 runs: from 10 s (16 atoms, 64 k-points) to 37 s (32 atoms, 32 k-points) on 16 vCPUs (AMD EPYC), summing to 26 min.", "Our DFT code, r²SCAN DFPT permittivity and Born charges with their ground state (8 atoms, 96 k-points, 432-point k-mesh for the density and further k-points of its own for the field's response): 75 s on 16 vCPUs (AMD EPYC).", "phonopy, phonon spectrum and thermal properties from given force constants (8 atoms): 2 s on 4 vCPUs (AMD EPYC).", "phonopy, phonon density of states from given force constants (8 atoms): 2 s on 4 vCPUs (AMD EPYC).", "phonopy, phonon dispersion from given force constants (8 atoms): 2 s on 4 vCPUs (AMD EPYC).", "Together these used 7.8 vCPU-hours."]}}